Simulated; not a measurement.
{"material": "VRh₃ on 6H-SiC(000-1)", "family": "contacts to silicon carbide", "design": {"semiconductor": "6H-SiC", "face": "(000-1)", "contact": "VRh3"}, "name": "VRh₃ on 6H-SiC(000-1)", "semiconductor": "6H-SiC", "semiconductor_face": "(000-1)", "contact": "VRh3", "contact_structure": "relaxed from COD 1523066", "contact_space_group": "Pm-3m", "spin": "none, so any magnetic order is left out", "terminating_element": null, "segregated_element": null, "method": "Periodic cells of alternating semiconductor and contact, each with two interfaces and its own orientation of the contact, which takes the strain. The learned potential PET-MAD chose each cell's endings and arrangement. Our DFT code then relaxed all but the semiconductor's middle in r²SCAN (PAW, 480 eV). A barrier joins r²SCAN's Fermi level to the bulk's HSE06 band edges through the electrostatic potential in that middle, with spin–orbit coupling in the valence edge. It is the named face's, and the interface energy is the mean of that face's and the opposite one's. The interface energy is against the bulk semiconductor and the strained contact, whose strain energy is the learned potential's, at the chemical potentials given, which are in the middle of any range that is left free, and against the pure element for any added atoms. That with no reservoir has each cell at the potentials that favour it least, of those that the two crystals allow. A relaxation has settled once its forces are under 0.12 eV/Å and the next step promises under 0.03 eV, or once they are under 0.35 eV/Å and two steps have gained under 0.03 eV.", "check_against_measurements": {"summary": "This method failed its comparison with measurements on such contacts. Against 8 published barriers of cleanly laid or reacted contacts on bare 6H-SiC, it was 0.39 eV off (root mean square), and 0.18 eV too high on average. Seven more, on oxygen-covered 3C-SiC, were 0.71 eV too low. Over all 15, the difference between two contacts was 0.51 eV off, which is worse than the 0.41 eV of predicting none, and had the right sign in only 12 of 23 pairs that differ by 0.2 eV or more. Most compounds, and interface energies, are unchecked. The calculated gaps are 0.11 to 0.14 eV under the measured ones in Hara's thesis (Kyoto University). So these values are this method's, and aren't known to be a real contact's.", "properties": {}}, "notes": ["on this polar face the barrier is rough, as the potential's slope in the semiconductor's middle is followed in a straight line to the face", "every interface is clean and at 0 K; the search lets the outer 3 to 4 Å of each crystal mix, which for a reactive metal can take up most or all of the contact, as that may be only 11 Å thick", "the search is short and can miss the lowest arrangement, and the barriers have no image lowering or band bending", "the k-mesh is shifted to leave out the zone's centre, so states at a band's very edge aren't sampled; a negative barrier means that the Fermi level lies in the band, and its size is rough", "VASP supplied the band edges' small steps from the k-mesh to the true extrema, and the spin–orbit shift", "the search could add or remove outer atoms, so the element that meets the contact needn't be the one that usually ends this face"], "caution": "Some of these results are doubtful; see the notes after them.", "electron_barrier_eV": 1.86, "hole_barrier_eV": 1.05, "hse06_band_gap_eV": 2.91, "interface_energy_J_per_m2": 0.55, "interface_energy_with_no_reservoir_J_per_m2": 1.28, "values_are": "means over the cells", "cells_without_a_result": 0, "barrier_standard_error_eV": 0.27, "barrier_standard_error_is": "from the 0.27 eV by which such a contact's cells usually scatter", "chemical_potentials_against_the_elements_eV": {"Si": -0.36, "C": -0.36, "V": -0.83, "Rh": -0.28}, "cells": [{"contact_face": "(111)", "contact_strains_percent": [-0.1, -0.1], "area_angstrom2": 24.6, "formula": "C24Rh21Si28V6", "electron_barrier_eV": 1.86, "hole_barrier_eV": 1.05, "interface_energy_J_per_m2": 0.55, "rough_electron_barrier_at_the_opposite_face_eV": 1.55, "k_mesh": [6, 6, 1], "largest_force_eV_per_angstrom": 0.048, "relaxation_settled": true, "thickest_mixed_layer_angstrom": 2.1, "contact_atoms": 27, "contact_atoms_over_3.6_angstrom_from_the_semiconductors": 13, "structure_from_the_learned_potential": {"lattice_angstrom": [[4.615, 2.664, 0.0], [-4.615, 2.664, 0.0], [1.617, 0.348, 37.643]], "species": ["V", "Rh", "Rh", "Rh", "Si", "Rh", "Rh", "Rh", "Si", "Si", "Si", "C", "C", "C", "Si", "Si", "Si", "C", "C", "C", "Si", "Si", "Si", "C", "C", "C", "Si", "Si", "Si", "C", "C", "C", "Si", "Si", "Si", "C", "C", "C", "Si", "Si", "Si", "C", "C", "C", "Si", "Si", "Si", "C", "C", "C", "Si", "Si", "Si", "C", "C", "C", "Si", "Si", "Rh", "Rh", "Rh", "V", "Si", "Rh", "Rh", "Rh", "V", "V", "Rh", "Rh", "Rh", "V", "Rh", "Rh", "Rh", "V", "Rh", "Rh", "Rh"], "cartesian_positions_angstrom": [[-1.532, 2.672, -14.93], [0.899, 1.29, -14.986], [3.063, 2.806, -14.992], [0.669, 3.918, -14.989], [-4.606, 2.672, -12.996], [-2.037, 4.156, -12.724], [0.003, 2.367, -12.72], [-2.563, 1.494, -12.718], [-1.547, 4.427, -10.424], [-0.007, 1.795, -10.422], [-3.056, 1.778, -10.421], [0.005, 3.571, -9.764], [3.089, 3.544, -9.763], [1.524, 0.887, -9.762], [-3.081, 3.554, -7.876], [0.002, 3.557, -7.877], [3.079, 3.553, -7.876], [-1.538, 2.668, -7.251], [1.54, 2.666, -7.248], [-0.001, 5.33, -7.243], [-1.537, 2.666, -5.356], [0.0, 0.001, -5.353], [1.54, 2.665, -5.355], [1.538, 0.888, -4.719], [-1.538, 0.89, -4.718], [0.002, 3.553, -4.718], [1.538, 0.888, -2.831], [-1.538, 0.888, -2.831], [0.0, 3.553, -2.831], [0.0, 1.776, -2.204], [1.538, 4.441, -2.204], [-1.538, 4.441, -2.204], [0.0, 1.776, -0.317], [1.538, 4.441, -0.317], [-1.538, 4.441, -0.317], [-1.538, 2.664, 0.307], [0.0, 0.0, 0.307], [1.538, 2.664, 0.307], [-1.538, 2.664, 2.2], [0.0, 0.0, 2.2], [1.538, 2.664, 2.2], [0.0, 1.776, 2.831], [1.538, 4.441, 2.831], [-1.538, 4.441, 2.831], [-0.002, 1.775, 4.726], [1.538, 4.434, 4.721], [-1.537, 4.439, 4.725], [1.539, 0.877, 5.331], [-1.539, 0.888, 5.355], [-0.0, 3.553, 5.357], [1.539, 0.913, 7.219], [3.043, 3.532, 7.262], [0.033, 3.536, 7.266], [1.537, 2.64, 7.85], [-1.535, 2.663, 7.85], [-0.003, 0.006, 7.851], [-1.549, 2.974, 9.698], [0.026, 0.33, 9.698], [1.548, 2.132, 10.006], [-0.488, 4.203, 11.441], [-1.013, 1.542, 11.503], [-3.046, 3.105, 11.902], [1.526, 3.1, 12.07], [0.859, 1.659, 13.859], [-1.455, 2.971, 13.854], [0.823, 4.339, 13.974], [3.251, 2.948, 14.031], [0.062, 3.032, 16.186], [-2.21, 1.688, 16.101], [0.084, 0.371, 16.138], [2.397, 1.683, 16.08], [-2.985, 3.01, 18.347], [-0.706, 4.336, 18.295], [1.611, 3.027, 18.276], [-0.681, 1.678, 18.308], [3.161, 3.024, 20.531], [0.888, 1.703, 20.474], [-1.457, 2.989, 20.479], [0.829, 4.374, 20.469]]}, "structure_relaxed_in_r2scan": {"lattice_angstrom": [[4.615, 2.664, 0.0], [-4.615, 2.664, 0.0], [1.594, 0.343, 37.629]], "species": ["V", "Rh", "Rh", "Rh", "Si", "Rh", "Rh", "Rh", "Si", "Si", "Si", "C", "C", "C", "Si", "Si", "Si", "C", "C", "C", "Si", "Si", "Si", "C", "C", "C", "Si", "Si", "Si", "C", "C", "C", "Si", "Si", "Si", "C", "C", "C", "Si", "Si", "Si", "C", "C", "C", "Si", "Si", "Si", "C", "C", "C", "Si", "Si", "Si", "C", "C", "C", "Si", "Si", "Rh", "Rh", "Rh", "V", "Si", "Rh", "Rh", "Rh", "V", "V", "Rh", "Rh", "Rh", "V", "Rh", "Rh", "Rh", "V", "Rh", "Rh", "Rh"], "cartesian_positions_angstrom": [[-1.532, 2.674, -14.886], [0.893, 1.29, -14.989], [3.062, 2.793, -14.989], [0.672, 3.915, -14.988], [-4.615, 2.666, -12.973], [-2.046, 4.154, -12.716], [-0.007, 2.36, -12.717], [-2.575, 1.489, -12.713], [-1.544, 4.425, -10.413], [-0.012, 1.793, -10.413], [-3.058, 1.781, -10.412], [0.008, 3.57, -9.763], [3.087, 3.54, -9.764], [1.521, 0.889, -9.764], [-3.081, 3.555, -7.872], [0.004, 3.558, -7.872], [3.079, 3.549, -7.872], [-1.538, 2.666, -7.253], [1.539, 2.666, -7.246], [0.0, 5.33, -7.24], [-1.538, 2.665, -5.355], [0.0, 0.001, -5.349], [1.539, 2.665, -5.352], [1.539, 0.889, -4.72], [-1.539, 0.889, -4.72], [0.0, 3.552, -4.72], [1.538, 0.888, -2.831], [-1.538, 0.888, -2.831], [0.0, 3.553, -2.831], [0.0, 1.776, -2.204], [1.538, 4.441, -2.204], [-1.538, 4.441, -2.204], [0.0, 1.776, -0.317], [1.538, 4.441, -0.317], [-1.538, 4.441, -0.317], [-1.538, 2.664, 0.307], [0.0, 0.0, 0.307], [1.538, 2.664, 0.307], [-1.538, 2.664, 2.2], [0.0, 0.0, 2.2], [1.538, 2.664, 2.2], [0.0, 1.776, 2.831], [1.538, 4.441, 2.831], [-1.538, 4.441, 2.831], [0.004, 1.78, 4.723], [1.542, 4.44, 4.719], [-1.534, 4.444, 4.722], [1.543, 0.882, 5.33], [-1.532, 0.894, 5.351], [0.004, 3.56, 5.354], [1.547, 0.92, 7.214], [3.06, 3.54, 7.251], [0.038, 3.545, 7.255], [1.549, 2.649, 7.839], [-1.528, 2.672, 7.849], [0.01, 0.014, 7.857], [-1.51, 2.947, 9.681], [0.014, 0.322, 9.693], [1.581, 2.117, 9.981], [-0.522, 4.212, 11.428], [-0.975, 1.558, 11.502], [-3.047, 3.074, 11.918], [1.531, 3.081, 12.037], [0.829, 1.642, 13.848], [-1.467, 2.971, 13.848], [0.804, 4.319, 13.936], [3.219, 2.97, 14.052], [0.031, 3.02, 16.215], [-2.241, 1.677, 16.085], [0.054, 0.351, 16.098], [2.364, 1.673, 16.078], [-3.002, 3.01, 18.374], [-0.713, 4.338, 18.286], [1.588, 3.014, 18.27], [-0.702, 1.676, 18.293], [3.131, 3.007, 20.544], [0.856, 1.69, 20.467], [-1.481, 2.981, 20.468], [0.804, 4.361, 20.465]]}}], "notes_on_the_results": {"notes": ["in its cell the two crystals have mixed, so the interface isn't abrupt: the barrier there is that of the mixed layer found, and not of the contact's own crystal and face, and the interface energy includes the heat of that reaction, as far as this thin cell and short search let it go", "the search could add or remove atoms at the chemical potentials given, as if from a reservoir, and the interface energy includes what that gained; had the two crystals been their only source, with pure elements left over, the same cells would give 1.28 J/m², or less if those elements reacted in turn"]}, "run_times": ["structure search with the learned potential PET-MAD, 2 runs (79 to 127 atoms): 466 to 593 s each on 16 vCPUs (AMD EPYC, Intel Xeon).", "r²SCAN relaxation in our DFT code (79 atoms): 282 s on 16 vCPUs (AMD EPYC).", "r²SCAN single point in our DFT code (79 atoms): 248 s on 16 vCPUs (AMD EPYC)."]}